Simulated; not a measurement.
{"formula": "ScCrPt6", "space_group": "P4/mmm", "property": "magnetocrystalline anisotropy and orbital moments", "method": {"name": "r²SCAN with spin–orbit coupling, in the projected form, by second variation, summed by tetrahedra", "program": "dft", "known_error": "On 20 ferromagnetic metals in our tests, given their measured structures and orders, it had the measured easy direction for 16 and the anisotropy constant within a factor of two for 10, but another order can reverse its sign. r²SCAN has no unique form for spins that can tilt. On 60 random magnets with small cells, in the DFT code but with smearing, older PAW data and coarser k-meshes, the spin–orbit part in its multicollinear form, which we trust less, differed from the projected form's by a median of 21%, and had the other sign for 6. In the projected form, second variation came within 10% of self-consistent runs for 56 of the 58 of those that had both."}, "notes": ["With so heavy an element, second variation can be a third off a self-consistent result.", "The anisotropy is for 0 K, and includes the dipolar energy. We haven't tested the orbital moments against measurements.", "The remaining notes are on the crystal's structure and ground state.", "r²SCAN puts the magnetic metals Cr, Fe and Co too low in energy beside many of their compounds, so one that has been made can seem unstable, most of all where that element is among its competing phases.", "r²SCAN can give a metal moments that are too large, or that the real one lacks, and can choose the wrong order."], "values": {"anisotropy_constant_MJ_per_m3": 2.59, "anisotropy_energy_meV_per_magnetic_atom": 2.0, "easy_axis": "c", "direction_is_clear_of_the_k_point_error": true, "orbital_moments_μB": {"spins along c": {"Cr": 0.103}, "spins along a": {"Cr": 0.094}}}, "structure": {"cell": {"a": 3.932, "c": 7.928}, "sites": [["Sc", "1a", 0, 0, 0], ["Cr", "1b", 0, 0, 0.5], ["Pt", "1c", 0.5, 0.5, 0], ["Pt", "1d", 0.5, 0.5, 0.5], ["Pt", "4i", 0, 0.5, 0.2542]], "relaxed_in": "r²SCAN", "starting_structure": "a calculated one from the Alexandria database"}, "ground_state": {"method": "r²SCAN", "program": "dft", "energy_above_hull_meV_per_atom": 17, "magnetic_order": "antiferromagnetic"}, "notes_on_the_results": {"notes": ["In the calculated order, spins are parallel out to 7.86 Å, and opposed in all of the Cr–Cr pairs at 7.93 Å and in none at 8.79 Å. The real crystal's pattern can be another.", "Spin–orbit coupling is added to the collinear state by second variation. In r²SCAN the spin moments within atomic spheres are Cr ±3.26 μB.", "The easy axis is c. Spins at right angles to it, along a, cost 1.98 meV per magnetic atom more, so K = 2.59 MJ/m³, to within about 0.14 from the k-points and how they are summed.", "In meV per magnetic atom, the energy along a less that along c is made of +2.03 from spin–orbit coupling in second variation with smearing, +0.02 from removing the smearing and −0.06 from the dipolar fields between the atoms (without a sample's shape). Half the change in each element's spin–orbit energy is Sc +0.01, Cr −0.13, Pt +2.11. That splits what two elements cause together equally between them, and would add up to the first part if second order were exact.", "Orbital moments are means over a site's atoms, projected on orthogonalised (Löwdin) atomic orbitals, in second variation, and positive where parallel to the atom's spin.", "The dipolar part is summed over the spin density of the run without spin–orbit coupling. It leaves out each atom's field on itself, taking an atom to be all the points that lie nearest to it.", "In its projected form, r²SCAN sees the spin density only along the direction that is being tested, so a tilt of the spins away from that direction has no exchange field.", "The finest k-mesh has 5,400 points. The directions' energies are summed on it by tetrahedra, which have no smearing but converge more slowly with the k-mesh. The density, the spin and orbital moments and the elements' shares have a Gaussian smearing of 0.1 eV. The PAW data and the cutoff, of 627 eV, are the defaults of the DFT code."]}, "run_times": {"this_property": ["r²SCAN single point (16 atoms, 200 k-points, spin-polarised): 37 s on 8 vCPUs (Intel Xeon).", "NumPy and SciPy, dipolar sum over the spin density: 7 s on 8 vCPUs (Intel Xeon).", "r²SCAN single point with force-theorem magnetic anisotropy, continued from the converged state, 2 runs (16 atoms, 200 k-points, spin-polarised): 6.0 min (1,600-point k-mesh for the non-self-consistent bands) and 13 min (5,400-point k-mesh for the non-self-consistent bands) on 8 vCPUs (Intel Xeon).", "Together these used 2.7 vCPU-hours."]}}